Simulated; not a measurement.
{"formula": "GdRu3B2", "space_group": "P6/mmm", "property": "optical response and colour of a metal", "method": {"name": "r²SCAN", "program": "dft", "known_error": "In our tests on 21 metals, its reflectance near 633 nm missed the measured one by 4 percentage points in the median, but by 19 to 28 in copper, TiN and AuAl₂, and in an earlier test by 38 in VN."}, "notes": ["The spectrum is that of independent particles, without local fields or spin–orbit coupling. The free electrons' damping isn't calculated, but taken as 0.1 eV. The transitions between bands are smeared by 0.1 eV, and their lifetimes, which would smooth peaks and dips, are left out.", "A reflectance is a flat surface's at normal incidence, and the colour is that of its mirror reflection in daylight. They and ε are means over polarisations. The film is free-standing and has that mean ε, and the sunlight is AM1.5G. The sphere is far smaller than the wavelength, and a value for a range is a mean over photon energy. The dip is the lowest clear local minimum from 390 to 750 nm, and its place is only rough.", "These are the figures of the magnetic order that is given, and can change much with that order. The plasma energy and colour can be far off if the moments are false. r²SCAN misplaces the f levels of Gd, so the transitions from or to them are unreliable.", "The lowest plasmon is taken as the first energy at which ε₁ rises through zero with an ε₂ under 2, or under 5 if that zero is sharp. The strongest peak of energy loss can lie far higher. Over 8 eV ε₁ often grazes zero, so the plasmon can be many eV wide, and another zero could have counted. Its energy hasn't been tested against measurement.", "The remaining notes are on the crystal's structure and ground state.", "r²SCAN can choose the wrong magnetic order in a metal."], "values": {"unscreened_plasma_energy_of_free_electrons_eV": 4.54, "least_unscreened_plasma_energy_over_polarisations_eV": 3.87, "polarisation_of_plasmon_and_onset": "along c", "lowest_plasmon_eV": 16.39, "interband_onset_eV": null, "reflectance_percent": {"450 nm": 45, "550 nm": 42, "633 nm": 57, "650 nm": 60}, "permittivity_at_633_nm": {"ε1": -2.3, "ε2": 15}, "dip_in_reflectance": {"wavelength_nm": 540, "reflectance_percent": 42}, "interband_ε2": {"0.5 eV": 54, "0.75 eV": 47, "1 eV": 50, "1.25 eV": 39, "1.5 eV": 23, "2 eV": 14, "3 eV": 15, "5 eV": 8.2}, "plasmonic_quality_−ε1/ε2_at_633_nm": 0.16, "colour_CIELAB": {"L*": 73, "a*": 9, "b*": 0, "C*": 9}, "sunlight_absorbed_by_an_opaque_piece_percent": 40, "daylight_through_a_10_nm_film_percent": 33, "width_of_hyperbolic_range_eV": 0.0, "absorption_of_a_small_sphere_in_water_um2_per_um3": {"400 to 700 nm": 16, "700 to 1350 nm": 4.9}, "mean_interband_ε2_from_800_to_2500_nm": 43}, "structure": {"cell": {"a": 5.495, "c": 3.019}, "sites": [["Gd", "1a", 0, 0, 0], ["Ru", "3g", 0.5, 0, 0.5], ["B", "2c", "1/3", "2/3", 0]], "relaxed_in": "r²SCAN", "starting_structure": "a measured one from the Crystallography Open Database"}, "ground_state": {"method": "r²SCAN", "program": "dft", "energy_above_hull_meV_per_atom": 6, "magnetic_order": "ferromagnetic"}, "notes_on_the_results": {"notes": ["The free electrons' plasma energy is 4.54 eV (3.9 across c and 5.6 along c). The plasmon is given for light polarised along c, where the crystal conducts best. That polarisation's ε₁ first rises through zero at 1.54 eV, but with an ε₂ of 7.1 that is too damped to count as a plasmon. The lowest zero that is sharp, or has little loss, is the plasmon at 16.39 eV.", "Up to 8 eV, the mean ε₂ of the transitions between bands has a local peak of 17 at 3.3 eV. For light polarised along c, the ε₂ of the transitions between bands is already over 1 at 0.3 eV, the lowest energy that is looked at, so no onset is given. A clear window, in which it stays under 1 just above the plasmon, is looked for only where the plasmon lies under 5 eV.", "At 633 nm, by axis, ε is −6.0 + 9.7i across c and 5.0 + 25i along c. Depending on the polarisation, it reflects 58% across c and 54% along c, a contrast of 4 points.", "Between 0.5 and 5 eV, a small sphere of it in water absorbs with its most prominent peak at 2.08 eV, where its cross-section for each volume is 20 μm² per μm³ and ε is −2.2 + 8.9i for the polarisation that absorbs most. By 5 eV that cross-section has risen further, to 60. The sphere's plasmon needs ε₁ near −3.5 and a small ε₂.", "From 6.15 eV to 8 eV, the highest that is looked at, ε₁ is negative for one polarisation and positive for another, and that is the widest of several such stretches. But to count as hyperbolic it has to be larger in size than ε₂ in both, and no such range is 0.05 eV wide. Within that stretch it comes nearest at 6.36 eV, where ε is 1.0 + 5.9i across c and −1.5 + 8.9i along c."]}, "run_times": {"this_property": ["r²SCAN single point with independent-particle optics (6 atoms, 1,296 k-points, 53 empty bands, spin-polarised): 32 min on 4 vCPUs (AMD EPYC)."]}}